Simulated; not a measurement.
{"formula": "TiNb", "space_group": "Pmma", "property": "magnetic ground state among collinear orders", "method": {"name": "r²SCAN", "program": "dft", "known_error": "On metals with no moment on V to Ni or in an f shell in our tests, it told rightly whether a magnet has a net moment or is an antiferromagnet in 4 of 7, gave moments to 7 of 18 that have no magnetic order, and made weak magnets' moments several times too large. Its competing phases and elements may have used any of our builds. Put on one zero, their energies agreed within 0.13 meV per atom in nine of ten, but about one magnetic run in fifty ended in another state."}, "notes": ["The moments are spins alone, and a site's is that within a sphere whose radius is about 0.4 of its atom's shortest bond.", "A label such as Ti1 counts that element's sites, in the structure's order.", "r²SCAN can give a metal moments that are too large, or that the real one lacks, and can choose the wrong order."], "caution": "Some of these results are doubtful; see the notes after them.", "values": {"magnetic_order": "antiferromagnetic", "kind_of_order_is_decided_in_this_method": true, "net_moment_μB_per_formula_unit": 0.0, "site_moments_μB": {"Ti1": [0.67, -0.67], "Ti2": [0.78, -0.78], "Ti3": [0.76, -0.76], "Nb1": [0.08, -0.08], "Nb2": [0.14, -0.14], "Nb3": [0.2, -0.2]}, "list_of_orders": [{"order": "spins opposed in none of the Ti1–Ti1 pairs at 2.85 Å, none of the Ti3–Ti3 pairs at 2.85 Å and all of the Ti2–Ti3 pairs at 2.92 Å (0.1 μB on Nb)", "energy_meV_per_magnetic_atom": 0}, {"order": "spins opposed in all of the Ti1–Ti1 pairs at 2.85 Å, none of the Ti3–Ti3 pairs at 2.85 Å and all of the Ti2–Ti3 pairs at 2.92 Å", "energy_meV_per_magnetic_atom": 4.1}, {"order": "the ground state's order (spins opposed in none of the Ti1–Ti1 pairs at 2.85 Å, all of the Ti3–Ti3 pairs at 2.85 Å and none of the Ti2–Ti3 pairs at 2.92 Å)", "energy_meV_per_magnetic_atom": 5.2}]}, "structure": {"cell": {"a": 4.731, "b": 4.615, "c": 9.741}, "sites": [["Ti", "2e", 0.25, 0, 0.084], ["Ti", "2e", 0.25, 0, 0.4094], ["Ti", "2f", 0.25, 0.5, 0.5853], ["Nb", "2e", 0.25, 0, 0.756], ["Nb", "2f", 0.25, 0.5, 0.2538], ["Nb", "2f", 0.25, 0.5, 0.9112]], "relaxed_in": "r²SCAN", "starting_structure": "a calculated one from the Open Quantum Materials Database"}, "ground_state": {"method": "r²SCAN", "program": "dft", "energy_above_hull_meV_per_atom": 53}, "notes_on_the_results": {"notes": ["By their coarse meshes of k-points, the list's energies can be several meV off.", "Another structure of this formula, one from OQMD in space group P2_1/m, lies 13 meV per atom below the crystal.", "Spins are parallel out to 2.87 Å, and opposed in all of the Ti3–Ti3 pairs at 2.89 Å and in all of the Ti2–Ti2 pairs at 2.95 Å.", "This is the lowest state found from 41 collinear starts. The list's distances and energies, per Ti, are from rougher runs with fewer k-points, on the structure relaxed from parallel spins. With the two compared states relaxed and with the full k-points, this state lies 2.4 meV per Ti below the state that parallel spins led to. The order that is lowest in the list ends 2.4 meV per Ti above this one. Some spins of a parallel start turned over by themselves, so there is no relaxed parallel state to compare with. The list leaves out further states, from +11.7 up."]}}